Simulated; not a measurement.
{"formula": "HgGeSe", "space_group": "P3m1", "property": "Seebeck coefficient against doping and temperature", "of": {"carriers": "holes"}, "method": {"name": "Boltzmann equation at a constant relaxation time, on HSE06's bands with spin–orbit coupling, as our own script fitted them to its levels and r²SCAN's", "program": "The DFT code and BoltzTraP2 26.3.1", "known_error": "In our tests on five undoped semimetals at 300 K, it had the wrong sign in two, and missed the measured coefficients by 8 to 79 μV/K, while it gave another, Fe₂VAl, a false gap of about 1 eV. In later tests with the DFT code on ScAs and WSi₂, whose bands overlap by over 1 eV, it had the right signs, and missed their small coefficients by up to 7 μV/K. In our tests on 16 doped crystals with gaps under 1 eV in r²SCAN, it missed 66 measured coefficients by 20 μV/K in the median, and nine in ten by under 70."}, "notes": ["The undoped values hang on the gap, and the coefficient above all on the assumption that electrons and holes have the same relaxation time.", "Each mass is that of one parabolic band with as many holes and the same conductivity or Seebeck coefficient. Those are of the holes alone, and count the undoped crystal's own among them.", "The values without an axis are for grains of all orientations side by side.", "While one sign of carrier conducts, the coefficient depends on how the relaxation time changes with energy, and not on its length. The second set of values has scattering in proportion to the density of states, which in doped crystals missed measurements by more, nearly always falling short, and sometimes had the wrong sign.", "The highest power factor is sought among the dopings of 10¹⁷ to 10²¹ per cm³ that give the coefficient the carriers' own sign, and leave the Fermi level within 0.5 eV of the gap.", "Doping only moves the Fermi level in the static crystal's bands, which is crude at 10²¹ per cm³. Phonon drag and polarons are left out, and whether the crystal can be so doped or so heated isn't calculated.", "The remaining notes are on the crystal's structure and ground state.", "With spin–orbit coupling a gap in r²SCAN+rVV10 is usually too narrow, so it needn't be nearer the real one than the gap without."], "caution": "Some of these results are doubtful; see the notes after them.", "structure": {"cell": {"a": 3.623, "c": 7.21}, "sites": [["Hg", "1a", 0, 0, 0], ["Ge", "1b", "1/3", "2/3", 0.3781], ["Se", "1c", "2/3", "1/3", 0.5767]], "relaxed_in": "r²SCAN+rVV10", "starting_structure": "a calculated one from the Alexandria database"}, "values": {"net_doping_per_cm3": [1e+18, 1e+19, 1e+20, 1e+21], "seebeck_coefficient_microvolt_per_K": {"300 K": [336, 245, 88, 19], "600 K": [-24, 152, 148, 38], "900 K": [-46, 8, 165, 57]}, "seebeck_coefficient_with_scattering_by_density_of_states_microvolt_per_K": {"300 K": [297, 208, 56, 8], "600 K": [-37, 111, 108, 16], "900 K": [-45, -5, 120, 26]}, "seebeck_coefficient_by_axis_microvolt_per_K": {"a": {"300 K": [-47, 254, 108, 28], "600 K": [-292, -166, 168, 55], "900 K": [-247, -228, 101, 80]}, "c": {"300 K": [403, 244, 86, 16], "600 K": [187, 255, 145, 33], "900 K": [135, 169, 178, 50]}}, "conductivity_over_relaxation_time_1e18_per_ohm_m_s": {"300 K": [0.13, 1.1, 9.8, 67], "600 K": [1.3, 1.6, 9.3, 67], "900 K": [4.2, 4.2, 9.3, 66]}, "conductivity_over_relaxation_time_by_axis_1e18_per_ohm_m_s": {"a": {"300 K": [0.029, 0.15, 1.6, 22], "600 K": [0.86, 0.58, 1.8, 22], "900 K": [3.0, 2.6, 2.3, 22]}, "c": {"300 K": [0.33, 2.9, 26, 160], "600 K": [2.2, 3.6, 24, 160], "900 K": [6.7, 7.5, 23, 150]}}, "undoped_seebeck_coefficient_microvolt_per_K": {"300 K": -54, "600 K": -49, "900 K": -52}, "undoped_seebeck_coefficient_with_scattering_by_density_of_states_microvolt_per_K": {"300 K": -76, "600 K": -57, "900 K": -50}, "undoped_seebeck_coefficient_by_axis_microvolt_per_K": {"a": {"300 K": -440, "600 K": -298, "900 K": -249}, "c": {"300 K": 264, "600 K": 169, "900 K": 131}}, "undoped_conductivity_over_relaxation_time_1e18_per_ohm_m_s": {"300 K": 0.075, "600 K": 1.3, "900 K": 4.2}, "undoped_conductivity_over_relaxation_time_by_axis_1e18_per_ohm_m_s": {"a": {"300 K": 0.051, "600 K": 0.92, "900 K": 3.1}, "c": {"300 K": 0.12, "600 K": 2.1, "900 K": 6.6}}, "undoped_carriers_of_each_sign_per_cm3": {"300 K": 3.1e+17, "600 K": 5.8e+18, "900 K": 2e+19}, "fermi_level_below_the_valence_band_top_eV": {"300 K": [-0.07, -0.01, 0.1, 0.47], "600 K": [-0.1, -0.07, 0.08, 0.46], "900 K": [-0.11, -0.09, 0.04, 0.45]}, "conductivity_mass_in_electron_masses": {"300 K": [0.26, 0.26, 0.29, 0.42], "600 K": [0.28, 0.29, 0.3, 0.42], "900 K": [0.31, 0.31, 0.32, 0.43]}, "seebeck_mass_in_electron_masses": {"300 K": [0.67, 0.66, 0.67, 0.63], "600 K": [0.66, 0.66, 0.66, 0.64], "900 K": [0.65, 0.65, 0.65, 0.65]}, "highest_power_factor_over_relaxation_time_1e10_W_per_m_K2_s": {"300 K": 8.4, "600 K": 21, "900 K": 32}, "doping_at_that_power_factor_per_cm3": {"300 K": 4e+19, "600 K": 1e+20, "900 K": 2e+20}, "seebeck_coefficient_at_that_power_factor_microvolt_per_K": {"300 K": 134, "600 K": 141, "900 K": 129}, "gap_of_these_bands_eV": 0.2}, "ground_state": {"method": "r²SCAN+rVV10", "program": "dft", "energy_above_hull_meV_per_atom": 97, "magnetic_order": "none"}, "notes_on_the_results": {"notes": ["The bands are r²SCAN's, corrected by a fit to HSE06's own levels at 60 k-points. Near the edges the fit misses a point that is left out of it by about 1 meV, on average.", "The bands have a gap of 0.20 eV, against a gap of 0.10 eV in r²SCAN with spin–orbit coupling.", "Within 0.3 eV of their top, the valence bands have maxima at a point near k = (0.04, 0.02, 0) (one valley, in one spin–orbit branch). Here k is in the reciprocal axes of the conventional cell. Valleys with a barrier of under 15 meV between them count as one. Where the coupling parts the spins, a valley that is named for a point may lie beside it. Where two bands cross, the interpolation can make the crossing look like a valley.", "The sums count the calculated bands' states within 1.2 eV of the band edges, with BoltzTraP2's limit on the Fermi function's argument (fd._FD_XMAX) set to 60. For the second set, our script finds the mean squared velocity at each energy in bins of 0.005 meV, on up to eight randomly shifted k-meshes.", "BoltzTraP2 interpolated the bands from 558 k-points that symmetry leaves distinct, and misses further points near the edges by about 1 meV. As a check, the sums were repeated with those further points in the interpolation, and on a coarser mesh of the interpolated bands, each time with other random shifts. That changes the given tables of Seebeck coefficients and conductivities by 3% or less, with a coefficient's size taken as at least 86 μV/K and at most 500.", "The undoped crystal's own electrons and holes change the coefficient by 10 μV/K or more up to 10¹⁸ per cm³ at 300 K, up to 10¹⁹ at 600 K and up to 10²⁰ at 900 K, and the second set's often at heavier doping and lower temperature too. Those values, of which some even have their sign reversed, hang on the gap, and on giving electrons and holes the same relaxation time.", "The remaining notes are on the crystal's structure and ground state.", "Another structure of this formula, one from Alexandria in space group P2_1/m, lies 25 meV per atom below the crystal.", "In r²SCAN+rVV10, a gap as narrow as this crystal's is often half the real one, or less."]}, "run_times": {"this_property": ["r²SCAN single point, 2 runs (3 atoms): 7 s (196 k-points) and 9 s (500 k-points) on 4 vCPUs (AMD EPYC).", "r²SCAN single point with band energies, 4 runs (3 atoms, 375 k-points): from 8 s (bands at 23 k-points) to 18 s (bands at 208 k-points) on 4 vCPUs (AMD EPYC), summing to 43 s.", "r²SCAN+SOC single point with band energies, 4 runs (3 atoms, 243 k-points): from 11 s (bands at 11 k-points) to 23 s (bands at 53 k-points) on 4 vCPUs (AMD EPYC), summing to 70 s.", "r²SCAN+SOC single point with band energies, 3 runs (3 atoms, 243 k-points): from 10 s (bands at 158 k-points) to 13 s (bands at 191 k-points) on 16 vCPUs (AMD EPYC), summing to 34 s.", "Gaussian-process model of a hybrid's correction to the bands, 3 runs: 1 to 2 s each on 4 vCPUs (AMD EPYC), summing to 4 s.", "HSE06+SOC single point with band energies, 2 runs (3 atoms, 108 k-points, light settings): 62 s (bands at 19 k-points) and 68 s (bands at 24 k-points) on 16 vCPUs (AMD EPYC).", "BoltzTraP2, band interpolation and Boltzmann transport, 3 runs (3 atoms, 6 bands): from 98 s to 1.9 min (both of those: 558 irreducible k-points) on 4 vCPUs (AMD EPYC), summing to 5.2 min.", "BoltzTraP2, band interpolation and search for valleys (3 atoms, 6 bands, 558 irreducible k-points): 45 s on 4 vCPUs (AMD EPYC).", "Together these used 77 vCPU-minutes."]}}